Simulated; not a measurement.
{"formula": "Sr6AmO8", "space_group": "Fm-3m", "property": "orbital make-up of the electronic states", "method": {"name": "r²SCAN, with Löwdin's projections of the states", "program": "our DFT code", "known_error": "In our tests on 61 crystals, our DFT code and VASP agreed within 0.05 eV on a centre and 1 point on a share nine times in ten, but another choice of orbitals often changes a share by 10 to 60% of itself, and typically moves a centre by 0.1 eV, or by 0.3 for an early metal's d and 0.7 for a metal's p."}, "notes": ["Our DFT code projects the states on free atoms' orbitals, made orthogonal by Löwdin's method, and our own script averages over energy, so counts and shares are approximate.", "A shell's centre is the mean energy of the middle 80% of its filled states, over all its element's atoms, and its marks are the means around their 10% and 90% points. Its count includes its share of the bonds, so a formally empty shell has one too.", "What a shell has below the lowest energy that is counted, as in the 2s bands of N, O and F, is left out, so its count can be short.", "Energies are from the valence-band top, and states are counted down to −12 eV. A shell may have gaps between its marks, so its centre is a mean and needn't be a level. Weight in a distant band can pull a mark far out, and the centre too.", "In reality the 5f states of Am are much changed by spin–orbit coupling and by correlation, which are left out, so their figures are only a rough guide.", "The shares of the highest filled and the lowest empty state are means over any states that are degenerate with them. Those within 0.3 eV can differ, since a flatter band nearby can outweigh that state.", "The rest of the states lies in shells that aren't named, such as most elements' outer s, or in no orbital, as between the atoms. Most metals' empty p shells aren't projected on, so their neighbours' counts and shares take in part of that weight.", "The empty d shell of Sr is projected on for the shares, and not for the counts.", "The d shells of Sr and Am are wide enough to take in part of the neighbours' states, so their weight in the filled states can be too high.", "The remaining notes are on the crystal's structure and ground state.", "Nearly all the compounds of Am from which the hull is built are copies of like elements' compounds, so a missing competing phase is likelier than usual.", "A partly filled 5f shell has several states in r²SCAN, and a calculation can end in one that is up to 0.1 eV per atom above the lowest, with another gap and another ranking of the magnetic orders. In our tests against measurement, r²SCAN bound trivalent americium too weakly, by about 0.8 eV for each Am atom, and tetravalent by 0.4. So it can make americium divalent where it really isn't.", "r²SCAN puts the filled 5f levels of americium too high and the empty ones too low, so the real gap may be much wider than r²SCAN's, as it was by 1.5 to 2 eV in our tests of three dioxides.", "r²SCAN can choose the wrong magnetic order, or give one to a crystal that really has none."], "caution": "The crystal's structure or ground state is in some doubt; see the notes after the results.", "structure": {"cell": {"a": 10.257}, "sites": [["Sr", "24d", 0, 0.25, 0.25], ["Am", "4a", 0, 0, 0], ["O", "8c", 0.25, 0.25, 0.25], ["O", "24e", 0.2186, 0, 0]], "relaxed_in": "r²SCAN", "starting_structure": "a guess, made by putting other elements into another crystal's structure, with its cell estimated from like compounds, by learned potentials and a fit to DFT's volumes"}, "values": {"filled_shells": {"Am 6d": {"electrons_per_atom": 1.5, "centre_eV": -3.55, "lower_mark_eV": -4.0, "upper_mark_eV": -2.9}, "Am 5f": {"electrons_per_atom": 5.9, "centre_eV": -1.39, "lower_mark_eV": -3.1, "upper_mark_eV": -0.4}, "O 2p": {"electrons_per_atom": 5.2, "centre_eV": -2.76, "lower_mark_eV": -3.7, "upper_mark_eV": -2.0}}, "shares_within_0.3_eV_of_the_valence_band_top_percent": {"Am 5f": 55, "O 2p": 36, "Sr 4d": 5, "the rest": 4}, "shares_within_0.3_eV_of_the_conduction_band_bottom_percent": {"Am 5f": 69, "O 2p": 21, "Sr 4d": 5, "the rest": 4}, "shares_of_the_highest_filled_state_percent": {"Am 5f": 52, "O 2p": 45, "the rest": 3}, "shares_of_the_lowest_empty_state_percent": {"Am 5f": 71, "O 2p": 15, "Sr 4d": 9, "the rest": 5}, "other_spins_edge_below_the_valence_band_top_eV": 1.66, "other_spins_edge_above_the_conduction_band_bottom_eV": 1.71, "top_and_bottom_have_opposite_spins": false}, "ground_state": {"method": "r²SCAN", "program": "our DFT code", "energy_above_hull_meV_per_atom": 39, "magnetic_order": "ferromagnetic"}, "notes_on_the_results": {"notes": ["The remaining notes are on the crystal's structure and ground state.", "The ground state's moments on americium are the spins alone, without the orbital moments that spin–orbit coupling brings. The real moments on americium, and their order, may be quite different, or they may vanish.", "A distortion to a lower symmetry strains the crystal by up to 0.7% and shifts atoms by up to 0.05 Å, which is averaged out in the structure that is given."]}, "run_times": {"this_property": ["Our DFT code, r²SCAN single point with density of states, 2 runs (15 atoms, 6×6×6 k-mesh, 11×11×11 k-mesh for the density of states, spin-polarised): 49 to 83 s each on 16 vCPUs (Intel Xeon).", "Of these, the runs added for the analysis of the shells (methods run: r²SCAN) used 22 vCPU-minutes.", "Of these, the runs added for the analysis of the band edges (methods run: r²SCAN) used 13 vCPU-minutes.", "A calculation may also rest on runs that weren't added for it."]}}